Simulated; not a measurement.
{"material": "amorphous Hf₈₄Zr₁₆ oxide", "nominal_atomic_percent": {"Hf": 28.0, "O": 66.67, "Zr": 5.33}, "how_its_cells_were_made": "The learned potential PET-MAD-S 1.6 cooled 6 melts of about 100 atoms (starting temperature 4200 to 4400 K) at 93 to 97 K/ps, with its pressure corrected to DFT's, to 45% of their starting temperature, and then to 300 K in a few ps. VASP, in r²SCAN+rVV10 without spin, then relaxed each glass's atoms and volume at 0 K. Springs kept the hot anions from pairing. So fast a quench leaves more disorder than a real glass has, and the composition may really crystallise or unmix.", "cell": "Number 5 of 6. One cell's values scatter about the glass's.", "atoms_in_the_cell": {"Hf": 28, "O": 68, "Zr": 6}, "structure": {"method": "A learned potential's quench, last relaxed in r²SCAN+rVV10 by our DFT code.", "cubic_cell_side_angstrom": 10.866, "positions_angstrom": {"Hf": [[9.58, 4.31, 3.42], [2.63, 6.76, 8.65], [8.43, 6.8, 0.98], [7.28, 8.35, 4.32], [6.81, 0.44, 3.19], [0.13, 7.66, 3.57], [1.36, 1.98, 7.28], [8.34, 2.82, 1.0], [5.51, 5.71, 9.74], [2.74, 9.34, 2.73], [10.0, 4.83, 9.04], [7.36, 5.62, 6.48], [2.36, 3.47, 10.49], [7.15, 8.38, 9.15], [5.0, 3.45, 1.62], [4.07, 6.86, 5.3], [6.18, 3.04, 4.82], [9.59, 10.01, 1.18], [9.56, 10.79, 4.55], [9.79, 7.76, 6.55], [2.13, 9.62, 5.96], [1.62, 10.4, 10.3], [4.07, 3.85, 7.41], [5.85, 0.29, 6.55], [2.48, 5.47, 2.94], [9.06, 2.6, 6.27], [7.27, 2.59, 8.77], [4.18, 9.34, 8.56]], "O": [[6.02, 0.09, 1.38], [6.89, 6.51, 8.27], [5.62, 4.63, 5.95], [10.45, 3.71, 5.17], [1.45, 1.66, 0.27], [6.74, 2.59, 2.57], [5.89, 1.03, 8.54], [3.48, 5.09, 9.61], [8.77, 1.29, 8.24], [10.27, 0.89, 6.24], [8.8, 8.88, 8.04], [1.83, 3.02, 3.38], [3.09, 4.39, 1.34], [10.76, 3.3, 7.58], [6.59, 7.14, 10.81], [4.05, 2.22, 0.42], [4.21, 6.26, 3.39], [8.41, 1.58, 4.36], [0.65, 4.33, 10.29], [10.51, 0.33, 2.9], [5.79, 9.45, 3.34], [8.31, 9.98, 2.91], [9.25, 6.34, 10.1], [1.24, 10.03, 1.38], [8.12, 8.96, 0.21], [0.29, 9.29, 6.93], [0.18, 5.6, 3.23], [6.01, 7.28, 5.54], [3.51, 0.01, 9.74], [8.41, 6.76, 5.22], [6.09, 9.36, 7.67], [5.72, 9.58, 10.12], [3.92, 10.48, 6.86], [1.97, 0.81, 5.72], [5.39, 1.02, 4.49], [7.36, 10.25, 5.34], [3.66, 5.78, 7.11], [0.44, 6.99, 5.51], [3.0, 8.12, 7.1], [9.56, 5.93, 7.26], [8.22, 3.99, 7.59], [2.8, 0.57, 3.09], [1.02, 5.74, 8.06], [1.04, 9.41, 4.2], [6.64, 2.32, 10.74], [2.19, 8.62, 9.5], [9.45, 8.76, 4.74], [3.4, 8.69, 4.62], [7.03, 2.06, 6.49], [2.29, 3.44, 6.15], [9.88, 7.95, 1.91], [1.87, 7.42, 2.58], [8.78, 0.93, 0.91], [2.76, 2.71, 8.6], [10.43, 10.1, 10.15], [5.85, 4.83, 0.61], [7.96, 4.12, 4.89], [4.49, 3.43, 3.63], [5.7, 3.97, 8.64], [2.38, 5.59, 4.92], [7.16, 7.47, 2.5], [3.98, 8.82, 1.3], [1.05, 0.45, 8.51], [8.48, 4.92, 1.82], [10.12, 2.89, 2.2], [4.55, 2.3, 6.22], [8.77, 3.48, 10.03], [4.55, 7.42, 9.19]], "Zr": [[1.06, 1.55, 2.22], [5.28, 0.77, 10.49], [3.21, 2.02, 4.53], [5.94, 8.82, 1.34], [0.83, 5.02, 6.15], [10.0, 10.58, 8.21]]}}, "density": {"method": "The volume that VASP's r²SCAN+rVV10 gave after the learned potential's quench.", "known_error": "It was 4% from the measured density (root mean square) in 45 oxide glasses and dense films.", "g_per_cm3": 8.59}, "thermal_conductivity": {"method": "Calculated by the harmonic theory of Allen and Feldman, in r²SCAN+rVV10 without spin, by our plane-wave PAW DFT code. That relaxed the cell's atoms again at its volume, to 0.003 eV/Å, and found its force constants by perturbation theory, at 500 eV and Γ. They were interpolated to 4×4×4 wavevectors, with the long-ranged forces of the Born charges. A mode's diffusivity sums its couplings to the others by the heat flux, and we gave that sum's delta function a Gaussian's standard deviation of 1.1 meV, which is four spacings of the lower half of the modes. The modes have Bose–Einstein statistics, and the structure is frozen at every temperature. Anharmonicity, the long free paths of sound waves, any electrons' heat and a film's interfaces are left out.", "known_error": "It usually reads low, and it failed its check on films. For about 55 bulk oxide glasses at room temperature, it gave a median 0.8 of the measured value, and 0.65 to 1.1 for eight in ten. About a quarter of those were measured as diffusivities, which we multiplied by our own heat capacities. For 19 oxide and nitride films the median was 0.8 too, but that range was 0.5 to 1.6, and it predicted the changes between one laboratory's films no better than assuming none. In–Zn and In–Ga–Zn oxides read 0.45 to 0.75, and no oxide of Hf or Zr could be checked. Other temperatures are nearly unchecked, and the cold values can be much lower still, as Si₃N₄'s was at 100 K.", "at_300_k_w_per_m_k": 0.83, "along_x_y_and_z_at_300_k_w_per_m_k": [0.817, 0.867, 0.805], "by_temperature_w_per_m_k": {"100 K": 0.406, "150 K": 0.563, "200 K": 0.681, "250 K": 0.767, "300 K": 0.83, "400 K": 0.908, "500 K": 0.951, "600 K": 0.977}}, "dielectric_response": {"method": "Perturbation theory in r²SCAN+rVV10 by our DFT code, on a shifted 2×2×2 mesh, with the ions' part from the harmonic modes at Γ. One soft mode can dominate that part in a cell.", "known_error": "These weren't themselves checked against measurements. In 356 oxide cells both constants were a median 2% above those of a method in VASP, whose static constant erred by about 25% against measured oxides. That one was 1.6 to 1.8 times too high for five of nine films with much La or Zr, and only 0.4 to 0.6 of the four highest measured constants, those of Nb₂O₅, SrTa₂O₆, LaLuO₃ and a bismuth borate.", "electronic_dielectric_constant": 4.36, "static_dielectric_constant": 19.6, "mean_born_charges_e": {"Hf": 5.02, "O": -2.51, "Zr": 4.98}}, "run_times": ["r²SCAN+rVV10 relaxation, perturbation theory with a field and Allen–Feldman sums in our DFT code (102 atoms): 927 s on 16 vCPUs (AMD EPYC)."]}